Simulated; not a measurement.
{"title": "Cl₂ breaking its Cl–Cl bond, on bare GaAs(110)", "sort": "an etchant's dissociation", "process": "chemical etching, by neutral molecules or atoms in a vacuum, with no ions, light or solvent", "equation": "the surface + Cl₂(g) → Cl (on 1 As) + Cl (on 1 Ga)", "notation": "A star marks an atom that is bound to the rest of the solid, a dot a dangling bond, and (g) one molecule or atom in the gas.", "surface": "bare GaAs(110).", "molecules": ["Cl₂, chlorine"], "series": [{"series": "A molecule breaks one of its bonds on a bare surface (the surface: bare GaAs(110))", "what_changes": "the etchant", "here": "Cl₂"}, {"series": "A molecule breaks one of its bonds on a bare surface (the etchant: Cl₂)", "what_changes": "the surface and its site", "here": "bare GaAs(110)"}], "method": {"slab": "The slab was cut from the bulk crystal, with 5 atomic layers and a bare, relaxed back. The lowest 2 are held. For this record DFT relaxed all but the 24 held atoms of the slab's 60 (Ga₃₀As₃₀), in a periodic cell of 11.98 by 11.30 Å at 90° (1.35 nm²) that is 25 Å high.", "dft": "Plane-wave PAW DFT, with a cutoff of 510 eV (around which the plane waves fade out), a 2×2 mesh of k-points shifted from Γ by 0.5 and 0.5 of a step, Gaussian smearing of 0.01 eV and a dipole correction. Each gas is one molecule in a box, at the same cutoff. Structures were converged on r²SCAN+rVV10's own forces, to 0.03 eV/Å unless a doubt says otherwise, by our optimiser, in which a learned potential only chooses the next point. Each energy is then a single point with a search for lower electronic states, magnetic ones included. The values in HSE06-D3(BJ), rev-vdW-DF2 and RPBE are such single points on r²SCAN+rVV10's structures, and not those methods' own minima or saddles. RPBE has no dispersion term, so can put a state that dispersion binds, as it does a large adsorbed molecule, far too high.", "search": "Paths were searched with the potential PET-MAD (PET-MAD-S 1.6, learned from r²SCAN without spin), with D3(BJ) added. From 4 choices of reacting atoms it relaxed 112 poses with the bonds half made, tried to climb from 20 of them to saddles, and drove the bonds from 10 other starts, and found 10 paths, repeats included. The choices were of these sorts: with only Cl drawn to Ga; with Cl drawn to Ga and Cl to As; with Cl drawn to Ga and Cl to Ga. 4 of the lowest paths were then tried in DFT. The record gives one that runs downhill from the gas if there is one, and otherwise the lowest, preferring those without side reactions. Each saddle has a negative curvature in DFT, and was followed down on both sides. A lower path, or another reaction altogether, may exist. Any barrier between the gas and the path's start wasn't searched for in DFT. Beside those counts, a second search from 40 new starts, with another learned potential, offered DFT no further path. The lowest product was sought from poses of the whole gas, and then by 403 relaxations in another learned potential, with the fragments set down at random sites or as in like cases' products. DFT relaxed 4 of the forms that those searches gave. The times that are listed leave out those searches' runs on the potentials.", "zero_point_terms": "They are harmonic, from the vibrations of 10 atoms at and around the reacting bonds, with all the others held.", "warnings": "The optimiser's points go through the program's interface for dynamics, which can warn of a trajectory's energy whenever the search jumps to an unrelated structure. A real change of electronic state at a given structure shows against its single point, and is then listed as a doubt."}, "known_errors": ["This sort of step hasn't been checked against measurements. Where 17 saddles from the same search were set against experiments, mostly for small molecules on silicon and metals, r²SCAN+rVV10's energy from the gas was off by 0.38 eV on average (70% of their mean size), and too low in 16.", "In a random 44 steps with a whole barrier, a harder search from another seed moved that by a mean 0.04 eV (3%), and lowered no highest saddle by over 0.05 eV, but in two it found only a barrier 0.3 or 0.5 eV (5 or 48%) higher. Of eight with a partial or stray path, it lowered one by 1.05 eV (75% of those barriers' mean). Of 11 with no barrier, it gave a saddle in one. ", "Energies are electronic ones, extrapolated to no smearing, with no zero-point, thermal or entropy terms and no spin–orbit coupling. They hold for this slab and coverage, and the slab's size wasn't varied for this case.", "The usual search tries only some starts, at nearby pairs of sites, so for a dissociation it can miss a much easier route, such as an attack from another side or by a farther atom."], "doubts": ["Some of these results are doubtful; see the notes after them."], "reacting_bonds": {"mechanism_searched": "One Cl–Cl bond parts. The halves were drawn towards open atoms of the surface, but are free to end anywhere, or to part further.", "site_and_mechanism": "with Cl drawn to Ga and Cl to As", "bonds_to_break": ["Cl61–Cl62"], "pairs_that_the_search_drew_together": ["Ga49–Cl61", "As56–Cl62"]}, "outcome": "One saddle was found on the path. The lowest product found is another form of Cl (on 1 As) + Cl (on 1 Ga).", "values": [{"quantity": "barrier", "definition": "The energy of the saddle less that of the path's start.", "eV": {"r²SCAN+rVV10": 0.03, "HSE06-D3(BJ)": 0.08, "rev-vdW-DF2": 0.01, "RPBE": 0.13}, "agreement": "The slab's 3 methods with dispersion span 0.07 eV.", "zero_point_term_to_add_eV": {"r²SCAN+rVV10": -0.01}}, {"quantity": "saddle's energy from the gas", "definition": "The energy of the saddle less that of the reactants apart. It's negative where the saddle lies below the gas's level.", "eV": {"r²SCAN+rVV10": -0.66, "HSE06-D3(BJ)": -0.43, "rev-vdW-DF2": -0.74, "RPBE": -0.09}, "agreement": "The slab's 3 methods with dispersion agree on the sign, and span 0.31 eV, or 47% of r²SCAN+rVV10's value. RPBE, without dispersion, has the same sign as r²SCAN+rVV10.", "zero_point_term_to_add_eV": {"r²SCAN+rVV10": 0.0}}, {"quantity": "reverse barrier", "definition": "The energy of the saddle less that of the path's end.", "eV": {"r²SCAN+rVV10": 2.23, "HSE06-D3(BJ)": 2.48, "rev-vdW-DF2": 1.92, "RPBE": 1.98}, "agreement": "The slab's 3 methods with dispersion span 0.56 eV, or 25% of r²SCAN+rVV10's value.", "zero_point_term_to_add_eV": {"r²SCAN+rVV10": -0.02}}, {"quantity": "reaction energy", "definition": "The energy of the path's end less that of the reactants apart. It's negative where the step releases energy. The product is the minimum in which this path ends, and may not be the lowest.", "eV": {"r²SCAN+rVV10": -2.9, "HSE06-D3(BJ)": -2.91, "rev-vdW-DF2": -2.66, "RPBE": -2.08}, "agreement": "The slab's 3 methods with dispersion agree on the sign, and span 0.25 eV, or 9% of r²SCAN+rVV10's value. RPBE, without dispersion, has the same sign as r²SCAN+rVV10.", "zero_point_term_to_add_eV": {"r²SCAN+rVV10": 0.03}}, {"quantity": "reaction energy to the lowest product found", "definition": "The energy of the same bond's splitting, to the lowest product of a separate search over sites and conformers, which a learned potential proposed and DFT relaxed. No path to that product was calculated. This case's series take this value. In it Cl61 is bonded to Ga49; Cl62 is bonded to As55.", "eV": {"r²SCAN+rVV10": -3.39, "HSE06-D3(BJ)": -3.43, "rev-vdW-DF2": -3.11, "RPBE": -2.55}, "agreement": "The slab's 3 methods with dispersion agree on the sign, and span 0.32 eV, or 9% of r²SCAN+rVV10's value. RPBE, without dispersion, has the same sign as r²SCAN+rVV10."}], "rate_constants": {"about": "log₁₀ of rates in s⁻¹ over one saddle at one site, by harmonic transition-state theory. Each takes its method's energies, and r²SCAN+rVV10's quantum vibrations of the atoms that the zero-point terms cover, with those under 50 cm⁻¹ raised to that. The spread is that of the methods with dispersion. It isn't the whole error, since tunnelling, other paths, anharmonic motion and the other atoms' entropy are left out. None is given where a barrier is too low for the theory, or from a molecule that the method binds by under 3kT. They haven't been checked against measurements, and aren't rates of growth or etching.", "tables": [{"of": "From the path's start over the saddle. The molecule can desorb instead, so this doesn't rank gases by how readily they react.", "rates": [{"celsius": 25, "log10_per_second": {"r²SCAN+rVV10": null, "HSE06-D3(BJ)": 11.0, "rev-vdW-DF2": null, "RPBE": 10.2}}, {"celsius": 250, "log10_per_second": {"r²SCAN+rVV10": null, "HSE06-D3(BJ)": 11.6, "rev-vdW-DF2": null, "RPBE": 11.2}}, {"celsius": 600, "log10_per_second": {"r²SCAN+rVV10": null, "HSE06-D3(BJ)": 11.9, "rev-vdW-DF2": null, "RPBE": null}}]}, {"of": "Backwards from the path's end over the saddle.", "rates": [{"celsius": 25, "log10_per_second": {"r²SCAN+rVV10": -24.8, "HSE06-D3(BJ)": -29.0, "rev-vdW-DF2": -19.5, "RPBE": -20.6}, "spread_in_decades": 9.5}, {"celsius": 250, "log10_per_second": {"r²SCAN+rVV10": -8.7, "HSE06-D3(BJ)": -11.0, "rev-vdW-DF2": -5.6, "RPBE": -6.2}, "spread_in_decades": 5.4}, {"celsius": 600, "log10_per_second": {"r²SCAN+rVV10": 0.0, "HSE06-D3(BJ)": -1.5, "rev-vdW-DF2": 1.8, "RPBE": 1.4}, "spread_in_decades": 3.3}]}]}, "notes": ["In the potential, 6 of the 10 paths that were found reached the product with no saddle."], "states": {"about": "All of these are r²SCAN+rVV10's, unless a key names another method. An atom's number is its place in the cell, and a bonded neighbour is any atom within about 1.3 times the sum of the covalent radii, which at a saddle can be a mere contact. Energies count from the surface before the step, with any arriving gas far away. An imaginary wavenumber is from DFT's curvature along a direction that the optimiser's model gave, so its size is a lower limit. A slab's gap and edges are those of the whole thin slab at its k-points, surface states and underside included, so they aren't the material's own. Those points omit Γ, so they can overstate even the slab's gap, and serve only to compare states. Where a molecule has no bound empty level, its LUMO is a state of its box. The dipole is the whole cell's, and is positive where its positive end is on top.", "in_order": [{"state": "the surface before the step", "is": "a minimum", "bonded_neighbours_Å": {"Ga49": "As43 2.41, As59 2.42, As55 2.42", "As56": "Ga52 2.42, Ga50 2.42, Ga39 2.47"}, "bader_charges_e": {"Ga49": 0.68, "As56": -0.63}, "gap_eV": {"r²SCAN+rVV10": 1.69, "HSE06-D3(BJ)": 2.03}, "band_edges_from_the_vacuum_eV": {"r²SCAN+rVV10": {"highest_filled": -5.54, "lowest_empty": -3.85}, "HSE06-D3(BJ)": {"highest_filled": -5.7, "lowest_empty": -3.67}}, "dipole_e_Å": 0.0}, {"state": "the arriving gas", "is": "a molecule of Cl₂", "lengths_Å": {"Cl61–Cl62": 1.99}, "bonded_neighbours_Å": {"Cl61": "Cl62 1.99", "Cl62": "Cl61 1.99"}, "bader_charges_e": {"Cl61": 0.0, "Cl62": 0.0}, "homo_lumo_gap_eV": {"r²SCAN+rVV10": 3.47, "HSE06-D3(BJ)": 4.75}}, {"state": "the path's start", "is": "a minimum", "energy_eV": -0.7, "lengths_Å": {"Cl61–Cl62": 2.29, "Ga49–Cl61": 2.35, "As56–Cl62": 3.81}, "bonded_neighbours_Å": {"Ga49": "Cl61 2.35, As55 2.41, As43 2.42, As59 2.57", "As56": "Ga52 2.42, Ga50 2.42, Ga39 2.47", "Cl61": "Cl62 2.29, Ga49 2.35, As59 2.73", "Cl62": "Cl61 2.29"}, "bader_charges_e": {"Ga49": 0.81, "As56": -0.57, "Cl61": -0.24, "Cl62": -0.27, "sum over the atoms from the gas": -0.51}, "gap_eV": {"r²SCAN+rVV10": 1.03, "HSE06-D3(BJ)": 1.42}, "dipole_e_Å": -0.38, "other_bonds_since_the_reactants": "As59–Cl61 formed"}, {"state": "the saddle", "is": "a saddle", "energy_eV": -0.66, "lengths_Å": {"Cl61–Cl62": 2.41, "Ga49–Cl61": 2.29, "As56–Cl62": 3.23}, "imaginary_wavenumber_per_cm": 62, "bonded_neighbours_Å": {"Ga49": "Cl61 2.29, As55 2.41, As43 2.42, As59 2.63", "As56": "Ga52 2.41, Ga50 2.42, Ga39 2.47", "Cl61": "Ga49 2.29, Cl62 2.41, As59 2.67", "Cl62": "Cl61 2.41"}, "bader_charges_e": {"Ga49": 0.84, "As56": -0.52, "Cl61": -0.3, "Cl62": -0.37, "sum over the atoms from the gas": -0.66}, "gap_eV": {"r²SCAN+rVV10": 0.97, "HSE06-D3(BJ)": 1.32}, "dipole_e_Å": -0.4, "other_bonds_since_the_reactants": "As59–Cl61 formed"}, {"state": "the path's end", "is": "a minimum", "energy_eV": -2.9, "lengths_Å": {"Cl61–Cl62": 3.4, "Ga49–Cl61": 2.2, "As56–Cl62": 2.18}, "bonded_neighbours_Å": {"Ga49": "Cl61 2.20, As59 2.46, As55 2.47, As43 2.50", "As56": "Cl62 2.18, Ga52 2.46, Ga50 2.50, Ga39 2.51", "Cl61": "Ga49 2.20", "Cl62": "As56 2.18"}, "bader_charges_e": {"Ga49": 0.96, "As56": -0.11, "Cl61": -0.64, "Cl62": -0.45, "sum over the atoms from the gas": -1.09}, "gap_eV": {"r²SCAN+rVV10": 1.64, "HSE06-D3(BJ)": 2.01}, "dipole_e_Å": -0.34}]}, "structures": {"about": "Positions in Å of the reacting groups and the atoms that hold them, with the vacuum along +z. The minima and saddles are r²SCAN+rVV10's. The slab is periodic in its plane, so two bonded atoms may be printed a cell apart.", "the path's start": "Ga39 5.97 -2.85 12.32; As43 3.98 -1.41 12.22; Ga49 4.03 0.34 13.88; Ga50 3.99 -5.24 13.81; Ga52 7.98 -5.24 13.78; As55 5.97 1.64 14.48; As56 5.99 -4.06 14.47; As59 1.91 1.67 14.48; Cl61 2.95 -0.49 15.78; Cl62 3.92 -2.14 17.04", "the saddle": "Ga39 5.98 -2.86 12.35; As43 3.98 -1.41 12.22; Ga49 4.03 0.37 13.85; Ga50 3.99 -5.24 13.83; Ga52 8.01 -5.27 13.76; As55 5.96 1.67 14.47; As56 6.02 -4.10 14.48; As59 1.86 1.72 14.50; Cl61 2.92 -0.43 15.68; Cl62 4.31 -2.22 16.47", "the path's end": "Ga39 5.95 -2.75 12.16; As43 3.98 -1.35 12.31; Ga49 3.93 0.21 14.26; Ga50 3.76 -5.37 13.82; Ga52 8.27 -5.43 13.73; As55 5.96 1.61 14.52; As56 6.05 -4.40 14.04; As59 1.98 1.69 14.45; Cl61 3.65 -1.07 16.03; Cl62 6.35 -3.11 15.78"}, "notes_on_the_results": {"doubts": ["One of the potential's lowest adsorbed complexes reacted as DFT relaxed it, by this step or another, so there may be a way with no barrier."]}, "run_times": ["search for the step's paths with the learned potential PET-MAD and D3(BJ) (62 atoms): 493 s on 16 vCPUs (Intel Xeon).", "starts for a second search with the learned potential PET-MAD and D3(BJ) (62 atoms): 166 s on 8 vCPUs (AMD EPYC).", "searches for saddles and their ends with a learned potential, and not DFT (62 atoms): 96 s on one shared H100.", "r²SCAN+rVV10 relaxation, with the learned potential PET-MAD choosing the steps, 9 runs (60 to 62 atoms): 78 to 661 s each on 16 vCPUs (AMD EPYC, AMD EPYC 9755, Intel Xeon 6975P-C).", "r²SCAN+rVV10 single point, with a search for lower electronic states, 12 runs (60 to 62 atoms): 89 to 1,134 s each on 16 vCPUs (AMD EPYC, AMD EPYC 9755).", "r²SCAN+rVV10 relaxation of a molecule in the DFT code, with the learned potential PET-MAD choosing the steps (2 atoms): 10 s on 8 vCPUs (AMD EPYC).", "r²SCAN+rVV10 single point of a molecule in the DFT code, with a search for lower electronic states (2 atoms): 13 s on 8 vCPUs (AMD EPYC).", "r²SCAN+rVV10 search for saddles and their ends in the DFT code, with the learned potential PET-MAD choosing the steps (62 atoms): 1,073 s on 16 vCPUs (AMD EPYC).", "rev-vdW-DF2 single point, with a search for lower electronic states, 2 runs (60 to 62 atoms): 58 to 127 s each on 16 vCPUs (AMD EPYC, AMD EPYC 9755).", "RPBE single point, with a search for lower electronic states, 2 runs (60 to 62 atoms): 60 to 90 s each on 16 vCPUs (AMD EPYC, Intel Xeon 6975P-C).", "HSE06-D3(BJ) single point, with a search for lower electronic states, 2 runs (60 to 62 atoms): 20 to 21 s each on one H100.", "ωB97M-V single point, with a search for lower electronic states (62 atoms): 49 s on one H100.", "rev-vdW-DF2 single point of a molecule in the DFT code, with a search for lower electronic states (2 atoms): 9 s on 8 vCPUs (AMD EPYC).", "RPBE single point of a molecule in the DFT code, with a search for lower electronic states (2 atoms): 5 s on 8 vCPUs (AMD EPYC).", "HSE06-D3(BJ) single point of a molecule in the DFT code, with a search for lower electronic states (2 atoms): 9 s on 8 vCPUs (AMD EPYC).", "rev-vdW-DF2 single points on 3 structures in the DFT code, with a search for lower electronic states (62 atoms): 250 s on 16 vCPUs (AMD EPYC).", "RPBE single points on 3 structures in the DFT code, with a search for lower electronic states (62 atoms): 194 s on 16 vCPUs (AMD EPYC).", "HSE06-D3(BJ) single points on 3 structures in the DFT code, with a search for lower electronic states (62 atoms): 62 s on one H100.", "r²SCAN+rVV10 force constants by finite differences in the DFT code, 4 runs (60 to 62 atoms): 589 to 772 s each on 16 vCPUs (AMD EPYC).", "r²SCAN+rVV10 force constants by finite differences in the DFT code (2 atoms): 23 s on 8 vCPUs (AMD EPYC)."]}